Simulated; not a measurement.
{"formula": "YZnPO", "space_group": "R-3m", "property": "point defect", "of": {"defect": "Al on Zn's site"}, "method": {"name": "HSE06 supercell at one k-point, with the atoms held where r²SCAN left them after a search in PBEsol, and corrected for its size", "program": "VASP 6.6.1, with our DFT code for the band gap and the permittivities, and pydefect 0.10.1 for the correction", "known_error": "Twenty donors' levels were 0.13 eV from measured ones on average, but the eight deeper than 0.1 eV were 0.3 off and the worst 1.2."}, "notes": ["Charges from +1 to −1 were calculated, in a supercell of 56 atoms whose images lie 10.3 Å apart. There, at one mean-value k-point, away from Γ, VASP relaxed ten defect structures with PBEsol, and then, with r²SCAN, the best at each charge that the defect held. A relaxation stops, often at its first step in the second functional, once it is predicted to gain under 4 meV more in the first or 8 meV in the second, and that gain is counted. One that runs out of steps may have up to 50 meV left. The size correction (after Kumagai and Oba) uses a static permittivity of 16 to 21 by axis.", "Only the nearest neighbours are listed, so longer bonds may be left out.", "The remaining notes are on the crystal's structure and ground state.", "The gap in r²SCAN is typically 20 to 30% too narrow, by our tests."], "caution": "Some of these results are doubtful; see the notes after them.", "values": {"host_band_gap_eV": 2.04, "stable_charges": [1, 0, -1], "transition_levels": [{"charges": "+1/0", "above_valence_band_eV": 1.85, "below_conduction_band_eV": 0.19}, {"charges": "0/-1", "above_valence_band_eV": 1.87, "below_conduction_band_eV": 0.17}]}, "structure": {"cell": {"a": 3.875, "c": 30.299}, "sites": [["Y", "6c", 0, 0, 0.1203], ["Zn", "6c", 0, 0, 0.3037], ["P", "6c", 0, 0, 0.3877], ["O", "6c", 0, 0, 0.1945]], "relaxed_in": "r²SCAN", "starting_structure": "a calculated one from the Materials Project"}, "ground_state": {"method": "r²SCAN", "program": "our DFT code", "energy_above_hull_meV_per_atom": 0, "magnetic_order": "none"}, "notes_on_the_results": {"notes": ["VASP then ran HSE06 on three of the defect's structures and on the perfect cell, with the atoms held. Those are the states that were stable in r²SCAN or might become so, and the hybrid hasn't tested any other charge. The valence-band top is the perfect cell's highest level, moved by r²SCAN's step from its k-point to the true top, and the gap of 2.0 eV is HSE06's by our DFT code.", "As the Fermi level rises through the gap, the defect's charge goes from +1 to 0, then −1. (+1/0) lies 1.85 eV above the valence-band top and 0.19 eV below the conduction-band bottom. (0/−1) lies 1.87 eV above the valence-band top and 0.17 eV below the conduction-band bottom.", "Counting from the valence-band top, the study from r²SCAN's energies, in the same gap, has (+1/0) at 1.81 eV; (0/−1) at 1.85 eV.", "At a charge of +1, it has 4 P at 2.34 to 2.42 Å and 3 Zn at 2.91 Å, where Zn had 4 P at 2.36 to 2.54 Å and 3 Zn at 2.87 Å. At a charge of 0, with one unpaired electron and 66% of the atoms' spin on six Y, it has 4 P at 2.33 to 2.40 Å and 3 Zn at 2.91 Å, where Zn had 4 P at 2.36 to 2.54 Å and 3 Zn at 2.87 Å. At a charge of −1, it has 4 P at 2.31 to 2.39 Å and 3 Zn at 2.90 to 2.93 Å, where Zn had 4 P at 2.36 to 2.54 Å and 3 Zn at 2.87 Å.", "The charge 0 is stable by only 0.01 eV, which is within this method's error, so it may not be stable at all.", "The remaining notes are on the crystal's structure and ground state.", "Learned potentials relaxed some other structures of this formula and put them higher, and DFT didn't calculate them, so one may still be lower."]}, "run_times": {"this_property": ["Our DFT code, r²SCAN single point (8 atoms, 100 k-points): 6 s on 4 vCPUs (AMD EPYC).", "Our DFT code, HSE06 single point with band energies (8 atoms, 100 k-points, bands at 2 k-points): 32 s on 16 vCPUs (AMD EPYC).", "Our DFT code, r²SCAN single point with band energies (8 atoms, 169 k-points, bands at 4 k-points): 7 s on 4 vCPUs (AMD EPYC).", "Our DFT code, r²SCAN DFPT Γ-point phonons, permittivity and Born charges with their ground state (8 atoms, 121 k-points, further k-points of its own for the field's response): 25 s on 16 vCPUs (AMD EPYC).", "pydefect, finite-size charge corrections, 12 runs: 2 to 3 s each on 4 vCPUs (AMD EPYC), summing to 35 s.", "Its runs, timed or not, include those on the perfect crystal, and the semilocal search for the defect's structures."]}}